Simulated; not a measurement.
{"formula": "Y2ZnS4", "space_group": "Fd-3m", "property": "Seebeck coefficient against doping and temperature", "of": {"carriers": "electrons"}, "method": {"name": "Boltzmann equation at a constant relaxation time, on HSE06's bands with spin–orbit coupling, as our own script fitted them to its levels and r²SCAN's", "program": "The DFT code and BoltzTraP2 26.3.1", "known_error": "In our only tests with gaps over 1 eV in r²SCAN, on three oxides and TiCoSb, whose gaps reach 2.2 eV, it fell short of all 14 measured coefficients, typically by a third."}, "notes": ["BoltzTraP2 interpolated the bands from 38 k-points that symmetry leaves distinct, and misses further points near the edges by about 1 meV.", "Each mass is that of one parabolic band with as many electrons and the same conductivity or Seebeck coefficient.", "While one sign of carrier conducts, the coefficient depends on how the relaxation time changes with energy, and not on its length. The second set of values has scattering in proportion to the density of states, which in doped crystals missed measurements by more, nearly always falling short, and sometimes had the wrong sign.", "The highest power factor is sought among the dopings of 10¹⁷ to 10²¹ per cm³ that give the coefficient the carriers' own sign, and leave the Fermi level within 0.5 eV of the gap.", "Doping only moves the Fermi level in the static crystal's bands, which is crude at 10²¹ per cm³. Phonon drag and polarons are left out, and whether the crystal can be so doped or so heated isn't calculated.", "The remaining notes are on the crystal's structure and ground state.", "A real form can lie above another if it is made at high pressure or temperature. DFT can also misrank two forms, as r²SCAN puts rutile above anatase, and hcp Co above bcc."], "caution": "Some of these results are doubtful; see the notes after them.", "values": {"net_doping_per_cm3": [1e+18, 1e+19, 1e+20, 1e+21], "seebeck_coefficient_microvolt_per_K": {"300 K": [-327, -147, -41, null], "600 K": [-418, -227, -80, null], "900 K": [-474, -279, -114, null]}, "seebeck_coefficient_with_scattering_by_density_of_states_microvolt_per_K": {"300 K": [-276, -106, -20, null], "600 K": [-365, -177, -43, null], "900 K": [-417, -224, -67, null]}, "conductivity_over_relaxation_time_1e18_per_ohm_m_s": {"300 K": [0.1, 0.97, 8.3, null], "600 K": [0.094, 0.92, 8.2, null], "900 K": [0.089, 0.88, 7.9, null]}, "undoped_seebeck_coefficient_microvolt_per_K": {"900 K": -527}, "undoped_seebeck_coefficient_with_scattering_by_density_of_states_microvolt_per_K": {"900 K": -898}, "undoped_conductivity_over_relaxation_time_1e18_per_ohm_m_s": {"900 K": 0.00029}, "undoped_carriers_of_each_sign_per_cm3": {"900 K": 2600000000000000.0}, "fermi_level_above_the_conduction_band_bottom_eV": {"300 K": [-0.03, 0.05, 0.26, null], "600 K": [-0.12, 0.01, 0.25, null], "900 K": [-0.23, -0.04, 0.23, null]}, "conductivity_mass_in_electron_masses": {"300 K": [0.28, 0.29, 0.34, null], "600 K": [0.3, 0.3, 0.35, null], "900 K": [0.32, 0.32, 0.36, null]}, "seebeck_mass_in_electron_masses": {"300 K": [0.27, 0.27, 0.29, null], "600 K": [0.28, 0.28, 0.3, null], "900 K": [0.29, 0.29, 0.3, null]}, "highest_power_factor_over_relaxation_time_1e10_W_per_m_K2_s": {"300 K": 2.1, "600 K": 5.8, "900 K": 10}, "doping_at_that_power_factor_per_cm3": {"300 K": 1e+19, "600 K": 4e+19, "900 K": 7e+19}, "seebeck_coefficient_at_that_power_factor_microvolt_per_K": {"300 K": -134, "600 K": -133, "900 K": -134}, "gap_of_these_bands_eV": 1.61}, "structure": {"origin_choice": 2, "cell": {"a": 10.974}, "sites": [["Y", "16c", 0, 0, 0], ["Zn", "8b", 0.375, 0.375, 0.375], ["S", "32e", 0.2489, 0.2489, 0.2489]], "relaxed_in": "r²SCAN", "starting_structure": "a calculated one from the Materials Project"}, "ground_state": {"method": "r²SCAN", "program": "dft", "energy_above_hull_meV_per_atom": 59, "magnetic_order": "none"}, "notes_on_the_results": {"notes": ["The bands are r²SCAN's, corrected by a fit to HSE06's own levels at 33 k-points. Near the edges the fit misses a point that is left out of it by about 1 meV, on average.", "The bands have a gap of 1.61 eV, against a gap of 1.06 eV in r²SCAN with spin–orbit coupling.", "Within 0.3 eV of their bottom, the conduction bands have minima at Γ (one valley).", "The undoped values hang on the gap, and the coefficient above all on the assumption that electrons and holes have the same relaxation time. At 900 K they hold only for a perfect crystal, since a real one's defects can outnumber so few carriers. At 900 K the coefficient can be tens of μV/K off, since the sums count no state over 18 kT from the Fermi level. At 300 and 600 K the gap is too wide for the sums to give them.", "A null Seebeck coefficient at one doping is where the Fermi level would lie over 0.5 eV beyond the gap, which wasn't calculated.", "The remaining notes are on the crystal's structure and ground state.", "Another structure of this formula, one from the Materials Project in space group Pnma, lies 42 meV per atom below the crystal.", "At its size, the gap in r²SCAN is typically 20 to 40% too narrow, by our tests, and can be under half the real one."]}, "run_times": {"this_property": ["r²SCAN+SOC single point with band energies, 3 runs (14 atoms, 3×3×3 k-mesh): from 9 s (bands at 10 k-points) to 26 s (bands at 42 k-points) on 16 vCPUs (AMD EPYC), summing to 44 s.", "r²SCAN+SOC single point with band energies (14 atoms, 3×3×3 k-mesh, bands at 3 k-points): 12 s on 4 vCPUs (AMD EPYC).", "Gaussian-process model of a hybrid's correction to the bands, 3 runs: 1 to 2 s each on 4 vCPUs (Intel Xeon), summing to 4 s.", "HSE06+SOC single point with band energies, 2 runs (14 atoms, 16 k-points, light settings): 87 s (bands at 12 k-points) and 2.3 min (bands at 18 k-points) on 16 vCPUs (AMD EPYC).", "BoltzTraP2, band interpolation and Boltzmann transport (14 atoms, 7 bands, 38 irreducible k-points): 4 s on 4 vCPUs (Intel Xeon).", "BoltzTraP2, band interpolation and search for valleys (14 atoms, 7 bands, 38 irreducible k-points): 3 s on 4 vCPUs (Intel Xeon).", "Together these used 74 vCPU-minutes."]}}